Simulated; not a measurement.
{"material": "amorphous GeO₂", "defect": "W in place of Ge", "method": "These results are calculated by density functional theory, in the hybrid HSE06 unless a key names another functional. The film is modelled by 6 periodic cells, with no surface, which were chosen from 11 for a low energy and a wide gap. First the learned potential PET-MAD-S 1.6 quenched them from the melt at about 60 K/ps, with springs to keep hot anions from pairing. r²SCAN then aged each by keeping whichever of over 100 local disturbances lowered it, and r²SCAN+rVV10 relaxed it to zero stress. Plain r²SCAN then relaxed its atoms once more. Each site is a random Ge atom of a cell. The film only relaxes about the defect, and isn't melted or annealed with it, so an impurity that was there during growth may be bonded otherwise. Our plane-wave PAW DFT code relaxed each charge at fixed volume and spin, first in r²SCAN (500 eV) from distorted starts and from the neighbouring charges' structures, and then in HSE06 (450 eV) from the best of those, at the k-point (¼, ¼, ¼), with Γ too for the band edges. Spin–orbit coupling and zero-point motion are left out. Charged cells have Kumagai and Oba's correction, and vertical levels that of Gake et al., both in our own code, with the film's dielectric constants from perturbation theory in r²SCAN, at Γ in one to three of its cells. A carrier that is trapped away from the defect gets a point charge of its own, even in a neutral cell. Where such a neutral has one pair and no spin, the defect's point charge is shifted by the dipole of the ions' moves. With a distant carrier the correction is rough, and can be off by more than the error stated below.", "known_error": "In our tests, mostly on vacancies, H and main-group guests in oxides and nitrides, a site's thermodynamic level in HSE06 moved by 0.05 eV in VASP at the same structures (root mean square), by 0.2 in a cell four times as large, and by 0.2 with 60% more starts, which moved a mean of six sites by 0.1. Most hardly moved, and a few by 1 eV or more. Those starts moved HSE06's vertical levels by 0.4 eV, and formation energies in both HSE06 and r²SCAN by 0.2, apart from two sites in Si₃N₄. Where we compared them, HSE06's gaps of such cells lay from about 1.5 eV under measured ones (SiO₂ and AlN) to about 1 over (Nb₂O₅), so whether a level near an edge is in a real film's gap isn't settled.", "check_against_measurements": "In HSE06, eleven vertical levels in amorphous oxides were 0.9 eV from measured absorption, photoemission and detrapping energies (root mean square), which misses our bar of 0.6, though an absorption also has the attraction that these leave out. The error in a change was 1.2 eV, against 2.1 for predicting none. HSE06's thermodynamic levels in two silicate glasses failed against redox potentials in melts: under 80% of pairs were in order, and changes were worse than predicting none. A melt compensates each charge and these cells don't, and the errors follow the defect's charge, by about 1 eV for each unit.", "definitions": "A level is the Fermi level at which two relaxed charges are equal in energy, whatever barrier lies between them. A vertical level keeps the atoms of its first charge, and has no attraction between electron and hole. Each method's edges are its own highest filled and lowest empty levels of the same cell with nothing added. They can be tail states, and they and the film's own traps can lie on the miscoordinated atoms that a fast quench leaves. U is the level at which a charge gains an electron less that at which it loses one. It is given only at sites where every carrier is on or beside the defect, and the spin on the W changes in both steps with no bond between anions made or broken, so its mean needn't be the difference of the mean levels. A carrier counts as spread if under about half of it lies in a sphere of 15 atoms' volume. So small a cell can't hold a shallow, hydrogen-like state. A state with no unpaired electron is spin-restricted. Some vertical levels' final states were also tried with two unpaired electrons, of parallel or opposed spins, and the lowest that is on or beside the defect counts. Each method has its own state of each charge, which is the lowest that it found before any correction, except that one with a spread carrier has to be 0.7 eV lower to count, and one with a carrier trapped elsewhere 0.5 eV. Charges that weren't tried can be lower, as the film itself can trap further carriers. A bond is any contact within 0.45 Å of the covalent radii's sum that no third atom bridges at over 80°. But two cations, or two anions, that have two N or O neighbours in common count as bonded only if they share a filled orbital near the gap. Formation energies have the Fermi level at the method's own valence edge, and exchange atoms with bcc W and Ge. They leave out what the glass itself gained, where undoing the defect shows a gain. If the W held all the change, its formal valence would be the charge plus 4.", "charges_tried": ["+2", "+1", "0", "−1"], "sites": 6, "levels": [{"charges": "+2/+1", "above_valence_edge_in_hse06_ev": {"mean": 2.83, "standard_deviation": 0.37, "sites": 6}, "below_conduction_edge_in_hse06_ev": {"mean": 2.4, "standard_deviation": 0.42, "sites": 6}, "above_valence_edge_by_site_in_hse06_ev": [2.6, 2.6, 2.88, 2.41, 3.07, 3.4], "above_valence_edge_in_r2scan_ev": {"mean": 2.06, "standard_deviation": 0.33, "sites": 6}}, {"charges": "+1/0", "above_valence_edge_in_hse06_ev": {"mean": 3.22, "standard_deviation": 0.43, "sites": 6}, "below_conduction_edge_in_hse06_ev": {"mean": 2.0, "standard_deviation": 0.43, "sites": 6}, "above_valence_edge_by_site_in_hse06_ev": [3.52, 2.72, 3.48, 2.66, 3.31, 3.64], "above_valence_edge_where_all_carriers_are_on_or_beside_the_defect_in_hse06_ev": {"mean": 3.32, "standard_deviation": 0.39, "sites": 5}, "above_valence_edge_in_r2scan_ev": {"mean": 2.21, "standard_deviation": 0.4, "sites": 6}, "notes_on_hse06": ["At 1 of the 6 sites a carrier lies mainly on the film's atoms beyond the defect's first neighbours at charge 0, in a trap that the film has anyway or that the defect made."]}, {"charges": "0/−1", "above_valence_edge_in_hse06_ev": {"mean": 4.99, "standard_deviation": 0.34, "sites": 6}, "below_conduction_edge_in_hse06_ev": {"mean": 0.23, "standard_deviation": 0.29, "sites": 6}, "above_valence_edge_by_site_in_hse06_ev": [5.01, 5.57, 4.76, 4.57, 5.06, 4.98], "above_valence_edge_where_all_carriers_are_on_or_beside_the_defect_in_hse06_ev": {"mean": 4.88, "standard_deviation": 0.21, "sites": 5}, "above_valence_edge_in_r2scan_ev": {"mean": 4.16, "standard_deviation": 0.3, "sites": 6}, "notes_on_hse06": ["At 1 of the 6 sites it lies above the conduction edge, so charge −1 is at best metastable.", "At 1 of the 6 sites a carrier lies mainly on the film's atoms beyond the defect's first neighbours at charge 0 and −1, in a trap that the film has anyway or that the defect made."]}], "vertical_levels": [{"from_charge": "+2", "to_charge": "+1", "above_valence_edge_in_hse06_ev": {"mean": 3.88, "standard_deviation": 0.17, "sites": 4}, "below_conduction_edge_in_hse06_ev": {"mean": 1.37, "standard_deviation": 0.21, "sites": 4}, "above_valence_edge_by_site_in_hse06_ev": [3.86, 3.87, 4.09, 3.68, null, null], "notes_on_hse06": ["At 2 of the 6 sites there is no value, as a carrier lay away from the defect, the orbital nearest the gap wasn't the defect's, the changed state wasn't found on it, or a calculation failed. Any mean leaves such sites out."]}, {"from_charge": "+1", "to_charge": "+2", "above_valence_edge_in_hse06_ev": {"mean": 1.22, "standard_deviation": 0.26, "sites": 6}, "below_conduction_edge_in_hse06_ev": {"mean": 4.0, "standard_deviation": 0.31, "sites": 6}, "above_valence_edge_by_site_in_hse06_ev": [0.94, 1.39, 1.3, 0.95, 1.16, 1.6]}, {"from_charge": "+1", "to_charge": "0", "above_valence_edge_in_hse06_ev": {"mean": 5.28, "standard_deviation": 0.15, "sites": 4}, "below_conduction_edge_in_hse06_ev": {"mean": -0.03, "standard_deviation": 0.02, "sites": 4}, "above_valence_edge_by_site_in_hse06_ev": [5.44, 5.36, 5.16, 5.14, null, null], "notes_on_hse06": ["At 4 of the 6 sites it lies within the conduction band.", "At 2 of the 6 sites there is no value, as a carrier lay away from the defect, the orbital nearest the gap wasn't the defect's, the changed state wasn't found on it, or a calculation failed. Any mean leaves such sites out."]}, {"from_charge": "0", "to_charge": "+1", "above_valence_edge_in_hse06_ev": {"mean": 0.91, "standard_deviation": 0.32, "sites": 5}, "below_conduction_edge_in_hse06_ev": {"mean": 4.3, "standard_deviation": 0.28, "sites": 5}, "above_valence_edge_by_site_in_hse06_ev": [1.09, null, 0.87, 0.5, 1.32, 0.76], "notes_on_hse06": ["At 1 of the 6 sites there is no value, as a carrier lay away from the defect, the orbital nearest the gap wasn't the defect's, the changed state wasn't found on it, or a calculation failed. Any mean leaves such sites out."]}, {"from_charge": "0", "to_charge": "−1", "above_valence_edge_in_hse06_ev": {"mean": 5.89, "standard_deviation": 0.36, "sites": 2}, "below_conduction_edge_in_hse06_ev": {"mean": -0.62, "standard_deviation": 0.17, "sites": 2}, "above_valence_edge_by_site_in_hse06_ev": [6.15, null, null, 5.64, null, null], "notes_on_hse06": ["At 2 of the 6 sites it lies within the conduction band.", "At 4 of the 6 sites there is no value, as a carrier lay away from the defect, the orbital nearest the gap wasn't the defect's, the changed state wasn't found on it, or a calculation failed. Any mean leaves such sites out."]}, {"from_charge": "−1", "to_charge": "0", "above_valence_edge_in_hse06_ev": {"mean": 3.52, "standard_deviation": 0.45, "sites": 5}, "below_conduction_edge_in_hse06_ev": {"mean": 1.69, "standard_deviation": 0.45, "sites": 5}, "above_valence_edge_by_site_in_hse06_ev": [3.52, null, 2.88, 3.39, 4.12, 3.69], "notes_on_hse06": ["At 1 of the 6 sites there is no value, as a carrier lay away from the defect, the orbital nearest the gap wasn't the defect's, the changed state wasn't found on it, or a calculation failed. Any mean leaves such sites out."]}], "u_by_charge_in_hse06_ev": {"+1": {"mean": 0.45, "standard_deviation": 0.3, "sites": 5}, "0": {"mean": 1.55, "standard_deviation": 0.27, "sites": 5}}, "states_in_hse06": [{"charge": "+2", "sites_where_it_is_the_lowest_of_the_charges_tried_somewhere_in_the_gap": 6, "sites_by_unpaired_electrons": {"0": 6}, "bonds_of_the_added_W": {"O": {"mean_number": 4.5, "mean_length_angstrom": 1.84}}, "formation_energy_in_r2scan_ev": {"mean": -4.48, "standard_deviation": 0.4, "sites": 6}}, {"charge": "+1", "sites_by_where_its_carriers_lie": {"on or beside the defect": 6}, "sites_where_it_is_the_lowest_of_the_charges_tried_somewhere_in_the_gap": 6, "sites_by_unpaired_electrons": {"1": 6}, "sites_by_element_with_most_spin": {"W": 6}, "spin_on_the_added_W_where_the_state_has_unpaired_electrons": {"mean": 0.72, "standard_deviation": 0.02, "sites": 6}, "bonds_of_the_added_W": {"O": {"mean_number": 4.5, "mean_length_angstrom": 1.9}}, "formation_energy_in_r2scan_ev": {"mean": -2.43, "standard_deviation": 0.25, "sites": 6}}, {"charge": "0", "sites_by_where_its_carriers_lie": {"on or beside the defect": 5, "some trapped elsewhere in the film": 1}, "sites_where_it_is_the_lowest_of_the_charges_tried_somewhere_in_the_gap": 6, "sites_by_unpaired_electrons": {"0": 6}, "the_guests_spin_and_bonds_are_of": "the 5 of these sites with no carrier elsewhere", "bonds_of_the_added_W": {"O": {"mean_number": 4.2, "mean_length_angstrom": 1.84}, "Ge": {"mean_number": 1.0, "mean_length_angstrom": 2.79}}, "formation_energy_in_r2scan_ev": {"mean": -0.21, "standard_deviation": 0.46, "sites": 6}}, {"charge": "−1", "sites_by_where_its_carriers_lie": {"on or beside the defect": 5, "some trapped elsewhere in the film": 1}, "sites_where_it_is_the_lowest_of_the_charges_tried_somewhere_in_the_gap": 5, "sites_by_unpaired_electrons": {"1": 6}, "sites_by_element_with_most_spin": {"W": 6}, "the_guests_spin_and_bonds_are_of": "the 5 of these sites with no carrier elsewhere", "spin_on_the_added_W_where_the_state_has_unpaired_electrons": {"mean": 0.74, "standard_deviation": 0.05, "sites": 5}, "bonds_of_the_added_W": {"O": {"mean_number": 4.4, "mean_length_angstrom": 1.93}, "Ge": {"mean_number": 0.8, "mean_length_angstrom": 2.63}}, "formation_energy_in_r2scan_ev": {"mean": 3.94, "standard_deviation": 0.38, "sites": 6}}], "film": {"cells": 6, "atoms_in_a_cell": {"Ge": 36, "O": 72}, "atoms_of_all_its_cells_by_number_of_bonds_in_r2scan": {"Ge": {"4": 215, "5": 1}, "O": {"2": 431, "3": 1}}, "density_in_r2scan_rvv10_g_per_cm3": 3.62, "static_dielectric_constant_in_r2scan": 5.36, "electronic_dielectric_constant_in_r2scan": 2.6, "gap_in_hse06_ev": 5.22, "gap_in_r2scan_ev": 3.94, "cells_found_to_trap_one_hole_stably_with_nothing_added_in_hse06": "6 of 6", "level_of_that_hole_above_valence_edge_in_hse06_ev": {"mean": 0.5, "standard_deviation": 0.11, "sites": 6}, "cells_found_to_trap_one_electron_stably_with_nothing_added_in_hse06": "1 of 6"}, "run_times": ["a batch of r²SCAN relaxations in our DFT code, 121 runs (108 atoms): 17 to 1,530 s each on 16 vCPUs (AMD EPYC, Intel Xeon).", "a batch of r²SCAN single points in our DFT code, 6 runs (108 atoms): 11 to 20 s each on 16 vCPUs (AMD EPYC).", "a batch of HSE06 relaxations in our DFT code, 38 runs (108 atoms): 128 to 1,479 s each on 16 vCPUs (AMD EPYC).", "a batch of HSE06 single points in our DFT code, 12 runs (108 atoms): 38 to 1,700 s each on 16 vCPUs (AMD EPYC).", "a further HSE06 single point in our DFT code, 2 runs (108 atoms): 478 to 587 s each on 8 vCPUs (Intel Xeon)."]}